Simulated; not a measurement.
{"formula": "Rb4Au2ICl", "space_group": "P2/m", "property": "relaxed structure and formation energy", "method": {"name": "r²SCAN+rVV10", "program": "our DFT code"}, "notes": ["A learned potential took the relaxation's first steps, and DFT finished it. No distortion of lower symmetry was looked for, except any that an order of spins or orbitals brings, so the crystal may be unstable against one.", "The values with spin–orbit coupling rest on a further run, with no atom moved. All the others leave it out. In our tests on six compounds, our DFT code and VASP differed by 0.01 eV per atom on average in the coupling's effect on the formation energy.", "The hull is built from a list of measured and predicted phases of these elements, in the same method. Most of those were relaxed by a learned potential and then loosely by DFT, which in a few left the potential's cell as it was.", "In our tests the cohesive energies of 22 transition metals missed by 0.4 eV per atom on average, and a compound carries its elements' errors in proportion.", "A label such as Rb1 counts that element's sites, in the structure's order.", "The formation energy is relative to bcc Rb, fcc Au, solid I₂ and Cl₂ molecules.", "Our list of phases has no other structure of this formula, so none was compared.", "In our tests on compounds of Rh, Ir, Pd, Pt or Au with oxygen or a halogen, the gap in r²SCAN+rVV10 was typically 30 to 50% narrower than HSE06's, which may itself be too wide."], "values": {"formation_energy_eV_per_atom": -1.052, "energy_above_hull_meV_per_atom": 77, "cohesive_energy_eV_per_atom": 2.77, "band_gap_eV": 3.05, "gap_is_direct": true, "least_direct_gap_eV": 3.05, "density_g_per_cm3": 4.53, "volume_Å3_per_atom": 41.18, "magnetic_order": "none", "formation_energy_with_spin_orbit_eV_per_atom": -1.014, "band_gap_with_spin_orbit_eV": 2.96, "least_direct_gap_with_spin_orbit_eV": 2.96, "dimensions_of_bonding": 3, "is_polar": false, "nearest_neighbours_Å": {"Rb–Cl": 3.37, "Rb–Au": 3.38, "Rb–I": 3.53}, "neighbours": {"Rb1": "1 Cl at 3.37 Å, 3 Au (2 at 3.38 and 1 at 3.54 Å) and 2 I at 3.53 Å", "Rb2": "2 Cl at 3.38 Å, 3 Au (1 at 3.38 and 2 at 3.53 Å) and 1 I at 3.53 Å", "Au1": "6 Rb (4 at 3.53 and 2 at 3.54 Å) [octahedron]", "Au2": "6 Rb at 3.38 Å [octahedron]", "I": "6 Rb at 3.53 Å [IRb₆ octahedron, angles 87 to 93°]", "Cl": "6 Rb (2 at 3.37 and 4 at 3.38 Å) [ClRb₆ octahedron]"}, "lowest_mixture_of_other_formulas": [{"formula": "RbAu", "space_group": "Cmcm", "share_of_atoms": 0.5, "formation_energy_eV_per_atom": -0.26, "structure_is_from": "Alexandria"}, {"formula": "RbCl", "space_group": "Pm-3m", "share_of_atoms": 0.25, "formation_energy_eV_per_atom": -2.282, "structure_is_from": "the Materials Project"}, {"formula": "RbI", "space_group": "Fm-3m", "share_of_atoms": 0.25, "formation_energy_eV_per_atom": -1.71, "structure_is_from": "the Materials Project"}], "energy_above_that_mixture_meV_per_atom": 77}, "structure": {"cell": {"a": 8.444, "b": 4.863, "c": 8.498, "beta": 109.24}, "sites": [["Rb", "2m", 0.2674, 0, 0.755], ["Rb", "2n", 0.2662, 0.5, 0.2554], ["Au", "1a", 0, 0, 0], ["Au", "1e", 0.5, 0.5, 0], ["I", "1f", 0, 0.5, 0.5], ["Cl", "1g", 0.5, 0, 0.5]], "relaxed_in": "r²SCAN+rVV10", "before_relaxation": {"source": "a calculated one from the Alexandria database", "space_group": "P2/m", "cell": {"a": 8.736, "b": 5.006, "c": 8.741, "beta": 109.19}, "sites": [["Rb", "2m", 0.2649, 0, 0.7518], ["Rb", "2n", 0.2661, 0.5, 0.2584], ["Au", "1a", 0, 0, 0], ["Au", "1e", 0.5, 0.5, 0], ["I", "1f", 0, 0.5, 0.5], ["Cl", "1g", 0.5, 0, 0.5]]}}, "notes_on_the_results": {"notes": ["The RbAu in the mixture lies 20 meV per atom below a measured form, which is in space group Pm-3m (COD 1517938).", "The RbCl in the mixture lies 5 meV per atom below its usual form, which is in space group Fm-3m (COD 9009736).", "No moments survive from a start with parallel spins.", "The band gap is direct, at the zone-boundary point k = (0.5, 0.5, 0). The conduction bands are as low at the zone-boundary point k = (0, 0, 0.5), to within 0.01 eV. Here k is in the reciprocal axes of the conventional cell."], "on_the_method": {"known_error": "On compounds with a large volume per atom in our tests, it missed measured formation enthalpies by 0.06 eV per atom and volumes by 1.7% on average. Its competing phases and elements may have used any of our builds. Put on one zero, their energies agreed within 0.13 meV per atom in nine of ten, but about one magnetic run in fifty ended in another state."}}, "run_times": {"relaxation_and_ground_state": ["The learned potential PET-MAD, first guess at the structure, which DFT may not use (8 atoms): 10 s on 4 vCPUs (AMD EPYC).", "Our DFT code, r²SCAN+rVV10 single point, 2 runs (8 atoms): 7 s (16 k-points) and 16 s (32 k-points, spin-polarised) on 4 vCPUs (Intel Xeon).", "Our DFT code, r²SCAN+rVV10 relaxation, 2 runs (8 atoms): 9 s (120 k-points, 2 steps) and 13 s (32 k-points, 6 steps) on 16 vCPUs (Intel Xeon).", "Our DFT code, r²SCAN+rVV10 single point with band energies (8 atoms, 32 k-points, bands at 69 k-points): 7 s on 16 vCPUs (Intel Xeon).", "Our DFT code, r²SCAN+rVV10 single point with band energies (8 atoms, 32 k-points, bands at 22 k-points): 25 s on 4 vCPUs (Intel Xeon).", "Our DFT code, r²SCAN+rVV10+SOC single point with band energies (8 atoms, 16 k-points, bands at 11 k-points): 25 s on 16 vCPUs (Intel Xeon).", "Together these used 18 vCPU-minutes."]}}